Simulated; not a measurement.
{"formula": "Ba2AgCuTe2F2", "space_group": "P-4m2", "property": "electronic permittivity and Born charges", "method": {"name": "HSE06 perturbation theory, with the ions held, on the structure from r²SCAN", "program": "dft", "known_error": "In our tests of HSE06 on 19 crystals without moments, the electronic permittivity was typically 2% from the measured one, and at worst 35% too low."}, "notes": ["The indices and the reflectance, at normal incidence, hold well below the gap and above the vibrations, and the polarisability is by Clausius and Mossotti's relation. A single permittivity is a mean over directions, and the single index and the reflectance follow from the mean electronic permittivity. The principal indices are listed lowest first, and the birefringence is their spread.", "Tensors have x along a and y in the plane of a and b, and a Born tensor is that of the atom at its site's listed position, with a row for each direction of the field. An element's sites are numbered in the structure's order.", "The structure's stability wasn't tested in HSE06.", "The values leave out spin–orbit coupling.", "The remaining notes are on the crystal's structure and ground state.", "r²SCAN puts Cu's and Ag's filled d levels too high, so such a compound's gap is typically 0.6 to 1.1 eV too narrow, and can close.", "With spin–orbit coupling a gap in r²SCAN is usually too narrow, so it needn't be nearer the real one than the gap without."], "caution": "Some of these results are doubtful; see the notes after them.", "values": {"electronic_permittivity": 5.55, "refractive_index": 2.36, "principal_refractive_indices": [2.116, 2.467, 2.467], "birefringence": 0.351, "reflectance_below_the_gap": 0.163, "electronic_polarisability_Å3_per_formula_unit": 27.8, "electronic_permittivity_tensor": [[6.09, 0, 0], [0, 6.09, 0], [0, 0, 4.48]], "born_charges_e": [{"site": "Ag", "mean": 0.86, "tensor": [[1.08, 0, 0], [0, 1.08, 0], [0, 0, 0.42]]}, {"site": "Ba", "mean": 3.03, "tensor": [[2.81, 0, 0], [0, 2.83, 0], [0, 0, 3.45]]}, {"site": "Cu", "mean": 1.0, "tensor": [[1.24, 0, 0], [0, 1.24, 0], [0, 0, 0.53]]}, {"site": "Te", "mean": -2.13, "tensor": [[-2.56, 0, 0], [0, -2.36, 0], [0, 0, -1.47]]}, {"site": "F1", "mean": -1.83, "tensor": [[-1.52, 0, 0], [0, -1.52, 0], [0, 0, -2.44]]}, {"site": "F2", "mean": -1.83, "tensor": [[-1.52, 0, 0], [0, -1.52, 0], [0, 0, -2.45]]}]}, "structure": {"cell": {"a": 4.499, "c": 9.533}, "sites": [["Ag", "1a", 0, 0, 0], ["Ba", "2g", 0, 0.5, 0.3493], ["Cu", "1b", 0.5, 0.5, 0], ["Te", "2g", 0, 0.5, 0.826], ["F", "1c", 0.5, 0.5, 0.5], ["F", "1d", 0, 0, 0.5]], "relaxed_in": "r²SCAN", "starting_structure": "a calculated one from the Open Quantum Materials Database"}, "ground_state": {"method": "r²SCAN", "program": "dft", "energy_above_hull_meV_per_atom": 22, "magnetic_order": "none"}, "notes_on_the_results": {"notes": ["Those differ slightly, which adds to the error of any difference between the runs, and can by itself fail a check.", "The field's k-mesh was a little too coarse. So HSE06's response is corrected by two thirds of the change that r²SCAN shows from that mesh to a converged one, since HSE06's electronic permittivity changed by about that share in our tests. Uncorrected, the mean electronic permittivity is 5.42.", "The remaining notes are on the crystal's structure and ground state.", "In a separate calculation of its elastic constants at 0 K, a strain lowered the structure's energy, so it came out mechanically unstable. These values are for it undistorted."]}, "run_times": {"this_property": ["HSE06 single point (8 atoms, 32 k-points): 31 s on 16 vCPUs (Intel Xeon).", "HSE06 DFPT permittivity and Born charges with their ground state (8 atoms, 32 k-points): 4.0 min on 16 vCPUs (Intel Xeon).", "r²SCAN DFPT permittivity and Born charges with their ground state (8 atoms, 32 k-points): 1.7 min on 4 vCPUs (Intel Xeon).", "r²SCAN DFPT permittivity and Born charges with their ground state (8 atoms, 72 k-points, further k-points of its own for the field's response): 55 s on 4 vCPUs (AMD EPYC).", "Together these used 82 vCPU-minutes."]}}